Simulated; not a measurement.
{"step": "CH3CHC* → CH2CHC* + H*", "face": "NiSi(111)", "about": "Part of a network of reactions for the thermal atomic layer deposition of NiSi on itself. The slab was cut from the crystal at rev-vdW-DF2's lattice (a = 5.156, b = 3.364, c = 5.600 Å), and is 8.2 Å thick, with its lowest 57% of atoms held and Ni and Si outermost. In rev-vdW-DF2 it had the lowest surface energy, by only 1 to 3%, of 39 endings of 9 low-index faces that aren't polar, each in its smallest cell, at chemical potentials midway between those of the film's equilibria with its two neighbouring solids. In rev-vdW-DF2's tests of this slab with Cl, CO and an adatom, a finer k-mesh than the energies' moved an energy of adsorption by up to 0.01 eV (0.8%), a wider cell (where the site was the same) by 0.009 eV (0.7%), and more held layers by 0.03 eV (2.3%), where the percentages are of those energies' mean size.", "method": "Plane-wave PAW DFT in our DFT code. rev-vdW-DF2 made the structures and vibrations, from starts that learned potentials proposed, and r²SCAN+rVV10, optB88-vdW and RPBE are single points on those structures. optB88-vdW is close kin to rev-vdW-DF2, so their agreement shows little, and RPBE has no dispersion, so it binds large fragments too weakly. A star marks what is adsorbed. Each fragment is alone in its cell on a clean face, where a film that grows is crowded and rough. Energies are electronic, with no zero-point energy unless they say so. The slab is Ni42Si48, with its lowest 51 atoms held, in a cell of 1.16 nm² by 25 Å, with a dipole correction. Its k-mesh is 2×2 shifted for structures and 3×3 shifted for energies, which are extrapolated from a Gaussian smearing of 0.2 eV. Each energy had a search for lower electronic states. rev-vdW-DF2's also tested for a magnet, and the other methods have spin only where it found one. Wavenumbers are with the slab held still, so by the reduced mass the stretch of a bond to one of its atoms is too low, by up to about half where that atom is much the lighter. Reactants and products are each at their lowest found, and apart, from runs that aren't among those timed here. Atoms count as bonded within 1.22 times the sum of their covalent radii plus 0.1 Å, and hollows of different stacking aren't told apart.", "search": "The learned potential PET-MAD began 18 scans and 40 guesses with the bonds half made, and refined the lowest, which it also tried at 24 other places. Another learned potential climbed from 32 copies of the lowest tops. DFT tried 4 of the lowest paths, and a lower one may exist. Moves between sites and conformers are taken to be faster than the step. One calculator jumped between all these structures, which is the likely cause of any warning on its trajectory's energy.", "known_errors": ["Against 15 barriers of small molecules on Ru, Rh, Ir and NiAl, derived from measurements (three are those of functionals that match molecular beams, one of them RPBE), the mean absolute error was 0.41 eV (46% of the mean size) in rev-vdW-DF2, 0.50 (55%) in r²SCAN+rVV10, 0.35 (39%) in optB88-vdW and 0.16 (18%) in RPBE. On average rev-vdW-DF2 put the 7 from the gas 0.56 eV (77%) too low, the 5 splittings on the surface 0.29 eV (31%) too low and the 3 recombinations 0.28 eV (22%) too high. In rev-vdW-DF2, 29 differences between them of over 0.2 eV (0.87 on average) were 58% off, and 86% had the right sign. So rev-vdW-DF2 missed our pass mark (0.2 eV and 25%, with differences under 50% off and 85% right in sign). RPBE met it. Trends between faces are barely tested. No measured case had a halogen, a precursor or a large ligand, or was on Mo or a silicide.", "A random 162 steps were searched again on PET-MAD alone, about three times as hard and from another seed. In rev-vdW-DF2 its top was over 0.1 eV lower (about 14% of a typical barrier) in 24, and that much higher in 11. Only 10 of the lower ones were converged saddles that lead to the products, and those were at most 0.5 eV lower.", "As a test of the program alone, VASP made r²SCAN+rVV10 single points on the same structures for 1099 steps of smaller fragments without spin. Its barriers differed from our DFT code's by a mean 0.004 eV (0.6% of their mean size), and by at most 0.03."], "outcome": "The top is a saddle that was converged on DFT's forces, with a negative curvature along its mode. DFT relaxations from its two sides gave the structures before and after it. Those could stop at 0.05 eV/Å, so either may be a shelf and no true minimum.", "top_above_the_reactants_eV": {"rev-vdW-DF2": 1.23, "r²SCAN+rVV10": 1.32, "optB88-vdW": 1.23, "RPBE": 1.28, "range": "0.09 eV, 7% of their mean size (0.09 eV without RPBE)"}, "reaction_energy_eV": {"rev-vdW-DF2": -0.06, "r²SCAN+rVV10": -0.16, "optB88-vdW": -0.06, "RPBE": 0.08, "range": "0.24 eV, of values near zero (0.10 eV without RPBE)", "signs": "differ, but only by RPBE's"}, "rates": {"about": "By transition-state theory, at kT/h over the highest in free energy of the top and the two sides, with no tunnelling, diffusion or count of equivalent paths. Where two fragments meet, a constant is per site, and is to be multiplied by both coverages. The adsorbate's atoms vibrate harmonically on a rigid slab, with imaginary modes and those under 50 cm⁻¹ raised to that, which understates the entropy of what is loosely bound.", "°C": [200, 300, 400], "forward": {"rev-vdW-DF2_zero_point_change_to_the_top_eV": -0.17, "rev-vdW-DF2_prefactor_over_the_top_at_300_°C_per_s": "7.4e+12", "log10_rate_constant_per_s": {"rev-vdW-DF2": [1.5, 3.5, 5.0], "r²SCAN+rVV10": [0.5, 2.7, 4.3], "optB88-vdW": [1.6, 3.6, 5.0], "RPBE": [1.0, 3.2, 4.7], "range": [1.1, 0.9, 0.7], "range_without_RPBE": [1.1, 0.9, 0.7]}}, "backward": {"rev-vdW-DF2_zero_point_change_to_the_top_eV": -0.07, "rev-vdW-DF2_prefactor_over_the_top_at_300_°C_per_s": "3.6e+13", "log10_rate_constant_per_s": {"rev-vdW-DF2": [0.4, 2.7, 4.4], "r²SCAN+rVV10": [-1.6, 1.1, 3.0], "optB88-vdW": [0.4, 2.8, 4.5], "RPBE": [1.4, 3.6, 5.1], "range": [3.0, 2.5, 2.1], "range_without_RPBE": [2.0, 1.7, 1.5]}}}, "in_rev-vdW-DF2": {"apart": {"CH3CHC*": "C to 1 Ni and 2 Si; C to 1 Si", "CH2CHC*": "C to 1 Ni and 2 Si; C to 1 Si (×2)", "H*": "H to 1 Si"}, "along_the_path": {"before": {"eV_against_the_top_on_the_structures_mesh": -0.79, "parting_C4–H7_Å": 1.1, "bonded": "C to 1 Ni and 2 Si; C to 1 Ni"}, "top": {"eV_against_the_top_on_the_structures_mesh": 0.0, "parting_C4–H7_Å": 1.52, "bonded": "C to 1 Ni and 2 Si; H to 1 Si"}, "after": {"eV_against_the_top_on_the_structures_mesh": -0.43, "parting_C4–H7_Å": 2.83, "bonded": "C to 1 Ni and 2 Si; H to 1 Si"}}, "at_the_top": {"bonds_to_the_slab_Å": {"C1–Si(s)": [1.92, 1.95], "C1–Ni(s)": [2.03], "H7–Si(s)": [1.67]}, "own_bonds_Å": {"C1–C2": 1.42, "C2–H3": 1.1, "C2–C4": 1.4, "C4–H5": 1.1, "C4–H6": 1.09}, "bader_charge_e": -1.59, "bader_charges_e": {"C1": -1.36, "C2": 0.01, "H3": 0.03, "C4": -0.07, "H5": 0.04, "H6": 0.04, "H7": -0.29}, "work_function_eV": {"clean": 4.92, "with_it": 4.52}, "d_band_centre_of_the_bonded_atoms_when_clean_eV": -2.02, "largest_move_of_a_slab_atom_Å": 0.22, "wavenumbers_cm-1": "891i 135 193 254 338 369 433 626 669 781 910 982 1056 1156 1191 1270 1396 1488 2991 3001 3096", "structure_Å": "C1 0.00 0.00 0.49; C2 0.48 0.21 1.81; H3 0.50 1.23 2.22; C4 1.22 -0.77 2.47; H5 1.00 -1.83 2.28; H6 1.67 -0.56 3.44; H7 2.41 -0.89 1.52; Si(s) -0.02 1.61 -0.62; Si(s) -0.22 -1.74 -0.30; Ni(s) -1.90 0.09 -0.21; Si(s) 3.06 -1.03 0.00"}}, "run_times": ["a search for a fragment's poses with the learned potential PET-MAD (97 atoms): 575 s on 16 vCPUs (AMD EPYC).", "a search for a step's saddles with the learned potential PET-MAD (97 atoms): 1,153 s on 16 vCPUs (AMD EPYC).", "rev-vdW-DF2 search for a saddle and its ends in our DFT code, with the learned potential PET-MAD choosing the steps, 2 runs (97 atoms): 734 to 1,161 s each on 16 vCPUs (AMD EPYC).", "rev-vdW-DF2 relaxation of a slab in our DFT code (90 atoms): 40 s on 16 vCPUs (AMD EPYC).", "rev-vdW-DF2 single point on a slab in our DFT code, with a search for lower electronic states, 3 runs (90 to 97 atoms): 27 to 370 s each on 16 vCPUs (AMD EPYC).", "r²SCAN+rVV10 single point on a slab in our DFT code, with a search for lower electronic states, 2 runs (90 to 97 atoms): 126 to 254 s each on 16 vCPUs (AMD EPYC).", "optB88-vdW single point on a slab in our DFT code, with a search for lower electronic states, 2 runs (90 to 97 atoms): 44 to 97 s each on 16 vCPUs (AMD EPYC, Intel Xeon).", "RPBE single point on a slab in our DFT code, with a search for lower electronic states, 2 runs (90 to 97 atoms): 29 to 64 s each on 16 vCPUs (AMD EPYC).", "searches for saddles and their ends with a learned potential, and not DFT (97 atoms): 25 s on one shared H100.", "rev-vdW-DF2 force constants of an adsorbate by finite differences in our DFT code, 2 runs (97 atoms): 371 to 467 s each on 16 vCPUs (AMD EPYC)."]}